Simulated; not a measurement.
{"formula": "V5W4Rh", "space_group": "P4/mmm", "property": "plasma frequency and Fermi velocity", "method": {"name": "r²SCAN", "program": "The DFT code and BoltzTraP2 26.3.1", "known_error": "In our tests on 28 metals, its plasma frequencies missed the measured ones by 13% in the median and were mostly too high, most of all in the magnets Fe and FeSn, at 1.7 and 2.6 times the measured."}, "notes": ["BoltzTraP2 interpolated the bands from 2384 irreducible k-points. The sums over the Fermi surface are at 300 K, without spin–orbit coupling. The plasma frequency is Drude's, unscreened. All electrons are taken to have one mean free path λ, which isn't calculated. Correlations that make electrons heavier are left out."], "structure": {"cell": {"a": 3.057, "c": 15.277}, "sites": [["V", "1a", 0, 0, 0], ["V", "2g", 0, 0, 0.2021], ["V", "2g", 0, 0, 0.3993], ["W", "2h", 0.5, 0.5, 0.1004], ["W", "2h", 0.5, 0.5, 0.3026], ["Rh", "1d", 0.5, 0.5, 0.5]], "relaxed_in": "r²SCAN", "starting_structure": "a calculated one from the Alexandria database"}, "values": {"plasma_frequency_eV": 4.51, "rms_fermi_velocity_1e5_m_per_s": 4.11, "resistivity_times_mean_free_path_1e-16_ohm_m2": 11.6, "lowest_plasma_frequency_eV": 3.71, "highest_plasma_frequency_eV": 4.86, "resistivity_times_mean_free_path_along_best_axis_1e-16_ohm_m2": 10.1, "resistivity_times_mean_free_path_along_worst_axis_1e-16_ohm_m2": 16.5}, "ground_state": {"method": "r²SCAN", "program": "dft", "energy_above_hull_meV_per_atom": 58, "magnetic_order": "none"}, "notes_on_the_results": {"notes": ["The plasma frequency is 4.86 eV in the ab plane and 3.71 along c, with a root mean square of 4.51. On their own k-mesh, these sums have 0.66 states per eV and atom at the Fermi level.", "The resistivity times λ is 10.1 × 10⁻¹⁶ Ω m² in the ab plane and 16.5 along c, with a harmonic mean of 11.6."]}, "run_times": {"this_property": ["r²SCAN single point with band energies (10 atoms, 324 k-points, bands at 63 k-points): 15 s on 4 vCPUs (AMD EPYC).", "r²SCAN single point with band energies, 9 runs (10 atoms, 324 k-points): from 10 s (bands at 144 k-points) to 29 s (bands at 1,192 k-points) on 16 vCPUs (AMD EPYC), summing to 2.8 min.", "BoltzTraP2, band interpolation and Boltzmann transport, 5 runs (10 atoms): from 5 s (14 bands, 63 irreducible k-points) to 52 s (14 bands, 2,384 irreducible k-points) on 4 vCPUs (AMD EPYC), summing to 80 s.", "Together these used 51 vCPU-minutes."]}}